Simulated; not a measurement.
{"formula": "Ca5Te3O14", "space_group": "Cmce", "property": "band gap", "method": {"name": "HSE06, without phonons or spin–orbit coupling, but for the values that name the coupling", "program": "dft", "known_error": "In our tests on 150 semiconductors to which it gave 1 to 4 eV, HSE06 missed the measured gap by 0.3 eV on average, and was up to about 1 eV too narrow in ionic ones."}, "notes": ["The change that spin–orbit coupling makes to the gap is from HSE06 made self-consistent with it.", "Coordinates of k are in the reciprocal axes of the conventional cell."], "values": {"band_gap_eV": 3.7, "gap_type": "indirect", "valence_top_at": "zone-boundary point k = (1, 0, 0)", "conduction_bottom_at": "Γ", "least_direct_gap_eV": 3.81, "least_direct_gap_at": "Γ", "band_gap_with_spin_orbit_eV": 3.7, "least_direct_gap_with_spin_orbit_eV": 3.82}, "structure": {"cell": {"a": 10.443, "b": 10.397, "c": 10.477}, "sites": [["Ca", "4a", 0, 0, 0], ["Ca", "8e", 0.25, 0.0178, 0.25], ["Ca", "8f", 0, 0.2457, 0.7738], ["Te", "4b", 0.5, 0, 0], ["Te", "8c", 0.25, 0.25, 0], ["O", "8f", 0, 0.0552, 0.6695], ["O", "16g", 0.1272, 0.1206, 0.4367], ["O", "16g", 0.143, 0.1798, 0.1295], ["O", "16g", 0.165, 0.1317, 0.8879]], "relaxed_in": "r²SCAN", "starting_structure": "a calculated one from the Materials Project"}, "ground_state": {"method": "r²SCAN", "program": "dft", "energy_above_hull_meV_per_atom": 0, "band_gap_eV": 2.61, "band_gap_with_spin_orbit_eV": 2.62, "magnetic_order": "none"}, "run_times": {"this_property": ["HSE06 single point with band energies (44 atoms, 3×3×3 k-mesh, bands at 5 k-points): 77 s on 32 vCPUs (AMD EPYC).", "HSE06 single point (44 atoms, 8 k-points): 24 s on 16 vCPUs (AMD EPYC).", "HSE06+SOC single point (44 atoms, 8 k-points): 2.7 min on 32 vCPUs (AMD EPYC).", "Together these used 2.2 vCPU-hours."]}}